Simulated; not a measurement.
{"formula": "MnNiCu2", "space_group": "I4/mmm", "property": "Bader charges", "method": {"name": "r²SCAN, with Bader's analysis of the density", "program": "our DFT code", "known_error": "In our tests on over 100 crystals, our DFT code's and VASP's mean charges of an element differed by 0.01 e in the median, and by about 0.3 e at most, in perchlorates, where our DFT code's match a calculation with all the electrons."}, "notes": ["A Bader charge is not an oxidation state: in a salt it's usually smaller, and in an alloy it also counts how the atoms share the space.", "Our own script averages the atoms' charges, and gives any maximum of the density on a bond between two like atoms of a non-metal or metalloid to those atoms.", "Electrons between the atoms, as in an electride, count as an atom's unless the density has a maximum there.", "The remaining notes are on the crystal's structure and ground state.", "r²SCAN can give a metal moments that are too large, or that the real one lacks, and can choose the wrong order."], "values": {"mean_charges_e": {"Mn": 0.67, "Ni": -0.3, "Cu": -0.18}, "mean_basin_volumes_Å3": {"Mn": 10.7, "Ni": 12.4, "Cu": 12.0}}, "structure": {"cell": {"a": 3.545, "c": 7.512}, "sites": [["Mn", "2a", 0, 0, 0], ["Ni", "2b", 0, 0, 0.5], ["Cu", "4d", 0, 0.5, 0.25]], "relaxed_in": "r²SCAN", "starting_structure": "a calculated one from the Alexandria database"}, "ground_state": {"method": "r²SCAN", "program": "our DFT code", "energy_above_hull_meV_per_atom": 64, "magnetic_order": "ferromagnetic"}, "run_times": {"this_property": ["Our DFT code, r²SCAN single point with Bader charges (4 atoms, 4,500 k-points, spin-polarised): 40 s on 4 vCPUs (AMD EPYC)."]}}